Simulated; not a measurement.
{"formula": "MgZn4Al2", "space_group": "I4/mmm", "property": "Bader charges", "method": {"name": "r²SCAN, with Bader's analysis of the density", "program": "our DFT code", "known_error": "In our tests on over 100 crystals, our DFT code's and VASP's mean charges of an element differed by 0.01 e in the median, and by about 0.3 e at most, in perchlorates, where our DFT code's match a calculation with all the electrons."}, "notes": ["A Bader charge is not an oxidation state: in a salt it's usually smaller, and in an alloy it also counts how the atoms share the space.", "Our own script averages the atoms' charges, and gives any maximum of the density on a bond between two like atoms of a non-metal or metalloid to those atoms.", "Electrons between the atoms, as in an electride, count as an atom's unless the density has a maximum there."], "structure": {"cell": {"a": 6.6, "c": 5.144}, "sites": [["Mg", "2a", 0, 0, 0], ["Zn", "8h", 0.3052, 0.3052, 0], ["Al", "4d", 0, 0.5, 0.25]], "relaxed_in": "r²SCAN", "starting_structure": "a calculated one from the Alexandria database"}, "values": {"mean_charges_e": {"Mg": 1.55, "Zn": -0.72, "Al": 0.67}, "mean_basin_volumes_Å3": {"Mg": 7.0, "Zn": 19.8, "Al": 12.9}}, "ground_state": {"method": "r²SCAN", "program": "our DFT code", "energy_above_hull_meV_per_atom": 83, "magnetic_order": "none"}, "notes_on_the_results": {"notes": ["The remaining notes are on the crystal's structure and ground state.", "The crystal's relaxation began in space group C2/m with 7 atoms in the primitive cell, and ended within 0.03 Å of the higher symmetry of space group I4/mmm."]}, "run_times": {"this_property": ["Our DFT code, r²SCAN single point with Bader charges (7 atoms, 768 k-points): 16 s on 4 vCPUs (Intel Xeon)."]}}